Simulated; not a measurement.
{"material": "amorphous Sc₀.₈Y₀.₂O₁.₅ on InGaAs₂", "family": "amorphous insulators on silicon, germanium and other cubic channels", "design": {"channel": "InGaAs2", "host": "Sc", "guest": "Y", "share": 0.2, "nitrogen": 0}, "what": "one periodic stack of amorphous Sc₀.₈Y₀.₂O₁.₅ and InGaAs₂(001), with two interfaces", "formula": "Ga24In24Sc48Y12As40O102", "method": "A stack is periodic, with two abrupt interfaces on InGaAs₂(001), and has no native oxide, interlayer, hydrogen or fixed charge. Both of the channel's faces end in Ga and In. The insulator has just enough extra anions to take the electrons of the faces' cut bonds. The channel is an unstrained, ordered cell of eight atoms, and not a random alloy. The insulator was melted and quenched between the faces by the learned potential PET-MAD, with every mass set to 25 u, under restraints that keep the channel whole, its back bonds free of anions, the anions apart and the film unpolarised. Then r²SCAN relaxed it for up to about eight steps at one k-point, with the channel's inner planes held, and lined up the two sides by the potentials at their atoms. The insulator's edges are medians over 6 cells of the glass alone, which PET-MAD quenched and r²SCAN relaxed. They are from PBE0 with 1/ε∞ of exact exchange, in one snapshot of PET-MAD's zero-point and 300 K vibrations. The channel's edges are HSE06's at r²SCAN's lattice, with the valence edge raised as spin–orbit coupling raises r²SCAN's. The code is our DFT code, but for the channel's lattice and spin–orbit shift and the glass's ε∞, which are VASP's.", "check_against_measurements": {"summary": "This method failed its check, against internal photoemission from one group on 12 channels and photoemission from seven groups on silicon. Between channels, a change in the insulator's conduction edge over the channel's valence edge was 0.68 eV off (root mean square), where 0.5 was allowed and predicting no change gives 0.70. A change of insulator was 0.69 eV off for electrons, against 0.64, and 0.87 for holes, against 0.92. Without silica, both were about twice as far off as predicting no change. Against internal photoemission, the conduction edges of insulators other than silica lay 0.5 eV too low on silicon, on average, and 0.5 eV too high on germanium. Barriers for holes were 0.7 eV too high on average, and Al₂O₃'s and HfO₂'s on silicon 0.9 to 2.3 eV too high. Nine of the alloy channels weren't compared, SiGe among them. The channel's gap, which the barrier for electrons subtracts, is unchecked, as are the density, the permittivity and the bonds.", "properties": {}}, "caveats": ["The potential feels no long-range field, and it sets where the ions near the interface end up, and so the interface's dipole. Melting eight pairs again in r²SCAN moved their mean barriers by up to 0.7 eV, and the standard errors leave that out.", "A stack has a gap if r²SCAN gives it over 0.3 eV at its one k-point. The others are averaged in, and the mean is unsound if they are the majority.", "By our own rule, a cell is partly crystallised if its cations' strongest Bragg peak is over half a perfect crystal's. Glassy ones have 0.15 to 0.4 of it, and some lie between.", "The hybrid's gaps of these glasses can miss those of real films by about 2 eV either way. Silica's is 9.9 eV against a measured 8.9 (Afanas'ev and Stesmans, 2000)."], "this_stack": {"electron_barrier_ev": 2.904, "hole_barrier_ev": 2.53, "r2scan_gap_at_one_k_point_ev": 1.486}, "mean_of_all_stacks": {"electron_barrier_ev": 2.884, "hole_barrier_ev": 2.551, "percent_with_a_gap": 100.0}, "partly_crystallised": false, "strongest_bragg_peak_of_the_cations": 0.186, "mean_atom_of_the_channel_faces": {"bonds_to_insulator_anions": 2.125, "bonds_to_insulator_cations": 0.062, "bonds_along_the_face": 0.0, "share_with_under_four_bonds": 0.0}, "largest_force_left_ev_angstrom": 0.222, "quench_ps": 13.8, "structure_from_learned_potential": {"lattice_angstrom": [[11.782, 0.0, 0.0], [0.0, 11.782, 0.0], [0.0, 0.0, 33.368]], "sites_fractional": [["Ga", 0.99, 0.9839, 0.434], ["In", 0.2593, 0.2721, 0.4505], ["Ga", 0.9797, 0.4946, 0.4465], ["In", 0.2734, 0.7713, 0.4499], ["Ga", 0.4937, 0.9755, 0.4518], ["In", 0.7773, 0.2794, 0.4388], ["Ga", 0.4709, 0.4745, 0.4366], ["In", 0.7597, 0.7635, 0.4435], ["As", 0.1052, 0.3691, 0.4023], ["As", 0.3868, 0.125, 0.4073], ["As", 0.1265, 0.8708, 0.3961], ["As", 0.3776, 0.6292, 0.3984], ["As", 0.6104, 0.3675, 0.3965], ["As", 0.8854, 0.1289, 0.3948], ["As", 0.6052, 0.8665, 0.4], ["As", 0.8909, 0.6327, 0.3994], ["Ga", 0.0032, 0.2504, 0.3521], ["In", 0.2551, 0.0071, 0.3552], ["Ga", 0.0056, 0.7531, 0.3527], ["In", 0.2421, 0.4968, 0.3555], ["Ga", 0.4954, 0.2413, 0.3543], ["In", 0.7436, 0.9962, 0.3544], ["Ga", 0.4963, 0.7447, 0.3529], ["In", 0.7513, 0.5037, 0.3547], ["As", 0.1151, 0.125, 0.3089], ["As", 0.385, 0.375, 0.3089], ["As", 0.1151, 0.625, 0.3089], ["As", 0.385, 0.875, 0.3089], ["As", 0.6151, 0.125, 0.3089], ["As", 0.885, 0.375, 0.3089], ["As", 0.6151, 0.625, 0.3089], ["As", 0.885, 0.875, 0.3089], ["Ga", 0.0, 0.0, 0.2648], ["In", 0.25, 0.25, 0.2648], ["Ga", 0.0, 0.5, 0.2648], ["In", 0.25, 0.75, 0.2648], ["Ga", 0.5, 0.0, 0.2648], ["In", 0.75, 0.25, 0.2648], ["Ga", 0.5, 0.5, 0.2648], ["In", 0.75, 0.75, 0.2648], ["As", 0.1151, 0.375, 0.2207], ["As", 0.385, 0.125, 0.2207], ["As", 0.1151, 0.875, 0.2207], ["As", 0.385, 0.625, 0.2207], ["As", 0.6151, 0.375, 0.2207], ["As", 0.885, 0.125, 0.2207], ["As", 0.6151, 0.875, 0.2207], ["As", 0.885, 0.625, 0.2207], ["Ga", 0.0, 0.25, 0.1765], ["In", 0.25, 0.0, 0.1765], ["Ga", 0.0, 0.75, 0.1765], ["In", 0.25, 0.5, 0.1765], ["Ga", 0.5, 0.25, 0.1765], ["In", 0.75, 0.0, 0.1765], ["Ga", 0.5, 0.75, 0.1765], ["In", 0.75, 0.5, 0.1765], ["As", 0.1151, 0.125, 0.1324], ["As", 0.385, 0.375, 0.1324], ["As", 0.1151, 0.625, 0.1324], ["As", 0.385, 0.875, 0.1324], ["As", 0.6151, 0.125, 0.1324], ["As", 0.885, 0.375, 0.1324], ["As", 0.6151, 0.625, 0.1324], ["As", 0.885, 0.875, 0.1324], ["Ga", 0.0052, 0.9965, 0.0903], ["In", 0.253, 0.2461, 0.086], ["Ga", 0.9979, 0.5035, 0.0864], ["In", 0.2491, 0.7482, 0.0886], ["Ga", 0.5039, 0.0015, 0.0876], ["In", 0.7475, 0.2556, 0.0868], ["Ga", 0.5054, 0.4979, 0.0888], ["In", 0.7466, 0.7533, 0.0869], ["As", 0.1205, 0.3835, 0.0419], ["As", 0.3908, 0.1165, 0.0417], ["As", 0.1196, 0.8763, 0.0444], ["As", 0.3896, 0.6234, 0.0464], ["As", 0.6234, 0.3912, 0.0385], ["As", 0.8926, 0.1237, 0.0486], ["As", 0.6181, 0.884, 0.04], ["As", 0.8817, 0.6345, 0.0399], ["Ga", 0.0367, 0.2193, 0.0079], ["In", 0.2619, 0.9791, 0.9959], ["Ga", 0.9896, 0.7786, 0.9987], ["In", 0.285, 0.4816, 1.0], ["Ga", 0.4885, 0.2678, 0.0028], ["In", 0.786, 0.9905, 0.0001], ["Ga", 0.4852, 0.7577, 0.0014], ["In", 0.7281, 0.5507, 0.9895], ["O", 0.1739, 0.8529, 0.6467], ["O", 0.535, 0.1412, 0.7909], ["O", 0.4201, 0.0096, 0.6642], ["O", 0.4579, 0.301, 0.6993], ["O", 0.6355, 0.4197, 0.616], ["O", 0.172, 0.3085, 0.5857], ["Y", 0.6502, 0.0218, 0.8201], ["Sc", 0.6752, 0.7665, 0.7413], ["Y", 0.6683, 0.7871, 0.5559], ["O", 0.67, 0.464, 0.8584], ["O", 0.9805, 0.1531, 0.5596], ["Sc", 0.5628, 0.3701, 0.5655], ["O", 0.8548, 0.5221, 0.6505], ["O", 0.6934, 0.676, 0.6074], ["O", 0.3896, 0.3819, 0.5641], ["O", 0.0698, 0.7036, 0.9589], ["O", 0.0846, 0.6738, 0.6996], ["Y", 0.3747, 0.1041, 0.8215], ["Sc", 0.0443, 0.1454, 0.6918], ["O", 0.219, 0.5113, 0.5511], ["O", 0.7932, 0.1689, 0.8008], ["Sc", 0.8078, 0.4425, 0.599], ["O", 0.3515, 0.7516, 0.8873], ["O", 0.2184, 0.4603, 0.7644], ["O", 0.1439, 0.5306, 0.6382], ["Y", 0.3949, 0.7745, 0.8141], ["O", 0.5733, 0.9298, 0.9263], ["Sc", 0.882, 0.5509, 0.7803], ["O", 0.3004, 0.562, 0.9427], ["O", 0.3816, 0.5442, 0.6391], ["Sc", 0.3359, 0.4397, 0.8111], ["O", 0.4772, 0.9348, 0.8392], ["O", 0.3253, 0.6669, 0.5008], ["O", 0.3824, 0.4083, 0.8828], ["Y", 0.7679, 0.1873, 0.6661], ["O", 0.5269, 0.5535, 0.5608], ["Y", 0.5676, 0.285, 0.7524], ["O", 0.2727, 0.0308, 0.561], ["O", 0.0457, 0.0128, 0.4848], ["Sc", 0.9844, 0.5811, 0.9223], ["Sc", 0.115, 0.0364, 0.7735], ["Sc", 0.0873, 0.8066, 0.5932], ["Sc", 0.1134, 0.0808, 0.532], ["O", 0.14, 0.1838, 0.7405], ["O", 0.6298, 0.8035, 0.6846], ["O", 0.9596, 0.3833, 0.7965], ["O", 0.5973, 0.6775, 0.9708], ["Sc", 0.9957, 0.3979, 0.8561], ["O", 0.1981, 0.2345, 0.5102], ["Sc", 0.9144, 0.8932, 0.9018], ["Y", 0.6056, 0.5588, 0.7998], ["Sc", 0.8681, 0.1807, 0.9202], ["O", 0.9202, 0.1032, 0.6439], ["O", 0.5116, 0.9007, 0.5629], ["Sc", 0.105, 0.3871, 0.5343], ["Sc", 0.008, 0.4863, 0.6754], ["O", 0.5087, 0.2, 0.5533], ["O", 0.4783, 0.4424, 0.7696], ["O", 0.9387, 0.8279, 0.6298], ["O", 0.258, 0.9817, 0.7967], ["Y", 0.8817, 0.9931, 0.5934], ["O", 0.5359, 0.2185, 0.9532], ["O", 0.6031, 0.1245, 0.6322], ["O", 0.3467, 0.1825, 0.6177], ["O", 0.0097, 0.6537, 0.7836], ["O", 0.0225, 0.3197, 0.6666], ["O", 0.7265, 0.6865, 0.5004], ["Sc", 0.3902, 0.2676, 0.918], ["O", 0.9522, 0.9722, 0.7904], ["Y", 0.3983, 0.9264, 0.905], ["O", 0.2312, 0.9829, 0.9325], ["O", 0.6108, 0.0016, 0.4873], ["O", 0.718, 0.3208, 0.71], ["Sc", 0.1549, 0.6525, 0.5225], ["Sc", 0.7264, 0.3025, 0.8417], ["O", 0.669, 0.162, 0.8708], ["Sc", 0.8494, 0.2988, 0.7564], ["O", 0.0695, 0.5106, 0.4909], ["O", 0.6996, 0.0381, 0.7018], ["Y", 0.4231, 0.4915, 0.7061], ["O", 0.7462, 0.098, 0.5575], ["O", 0.8104, 0.9518, 0.8551], ["O", 0.0707, 0.1627, 0.8158], ["O", 0.8681, 0.902, 0.4607], ["O", 0.3119, 0.6393, 0.7169], ["O", 0.7544, 0.0845, 0.9487], ["O", 0.7111, 0.3809, 0.7862], ["O", 0.0373, 0.9784, 0.7166], ["Sc", 0.0196, 0.8327, 0.6853], ["O", 0.9986, 0.8139, 0.8573], ["Sc", 0.7689, 0.0231, 0.4992], ["Sc", 0.9829, 0.8475, 0.5113], ["Sc", 0.2619, 0.448, 0.6045], ["O", 0.9837, 0.2264, 0.9563], ["O", 0.7386, 0.8997, 0.7762], ["Sc", 0.3518, 0.8779, 0.541], ["O", 0.8143, 0.7574, 0.9068], ["O", 0.0465, 0.4305, 0.9167], ["O", 0.7357, 0.6029, 0.7451], ["O", 0.243, 0.7726, 0.5689], ["O", 0.5431, 0.7292, 0.7758], ["O", 0.6073, 0.6798, 0.885], ["Sc", 0.1452, 0.3005, 0.7848], ["Sc", 0.8386, 0.2497, 0.5458], ["O", 0.9562, 0.3846, 0.5624], ["O", 0.3752, 0.3484, 0.9762], ["O", 0.1453, 0.6223, 0.8909], ["O", 0.1381, 0.1167, 0.641], ["Sc", 0.2644, 0.0232, 0.6288], ["O", 0.9046, 0.4613, 0.7266], ["Sc", 0.8496, 0.9885, 0.7349], ["O", 0.8257, 0.2819, 0.6097], ["O", 0.0441, 0.9385, 0.5608], ["Sc", 0.6022, 0.0997, 0.9199], ["O", 0.9777, 0.0656, 0.8972], ["O", 0.8773, 0.2758, 0.8698], ["Sc", 0.4568, 0.1765, 0.6593], ["O", 0.2239, 0.7028, 0.8028], ["O", 0.7111, 0.9128, 0.6172], ["Sc", 0.5871, 0.0659, 0.5736], ["O", 0.812, 0.1888, 0.4899], ["O", 0.2215, 0.2611, 0.9142], ["Y", 0.2439, 0.6767, 0.6596], ["Sc", 0.6584, 0.7828, 0.926], ["Sc", 0.2086, 0.4394, 0.9], ["O", 0.9031, 0.8844, 0.9699], ["O", 0.725, 0.3982, 0.5419], ["Sc", 0.2307, 0.7127, 0.9314], ["Sc", 0.5953, 0.9598, 0.6648], ["Sc", 0.1279, 0.1291, 0.9304], ["O", 0.3089, 0.273, 0.804], ["O", 0.8529, 0.8284, 0.7059], ["O", 0.3752, 0.9015, 0.4792], ["O", 0.3681, 0.8228, 0.9708], ["O", 0.8167, 0.8908, 0.5377], ["O", 0.119, 0.777, 0.4832], ["Sc", 0.9239, 0.0991, 0.8332], ["O", 0.1633, 0.4199, 0.8426], ["O", 0.7799, 0.668, 0.8179], ["Sc", 0.7649, 0.5999, 0.8758], ["O", 0.4318, 0.5862, 0.8307], ["O", 0.358, 0.4108, 0.4695], ["O", 0.1514, 0.1251, 0.9902], ["Sc", 0.8645, 0.8316, 0.8153], ["O", 0.4249, 0.1162, 0.8901], ["Sc", 0.0853, 0.6794, 0.8381], ["Sc", 0.7099, 0.5177, 0.4981], ["Sc", 0.5581, 0.5702, 0.6226], ["Y", 0.4539, 0.5821, 0.894], ["Sc", 0.3324, 0.2197, 0.5608], ["Sc", 0.0218, 0.245, 0.6123], ["Sc", 0.3963, 0.5245, 0.5205], ["Sc", 0.1721, 0.6228, 0.7528], ["O", 0.015, 0.7148, 0.5499], ["O", 0.9381, 0.5586, 0.8617], ["O", 0.8145, 0.5421, 0.9357], ["O", 0.551, 0.5091, 0.4827], ["O", 0.8901, 0.1624, 0.7226], ["O", 0.834, 0.4394, 0.463], ["Sc", 0.7437, 0.4904, 0.6984], ["O", 0.5853, 0.5459, 0.6836], ["Sc", 0.7731, 0.7801, 0.6492]]}, "structure_after_r2scan": {"lattice_angstrom": [[11.782, 0.0, 0.0], [0.0, 11.782, 0.0], [0.0, 0.0, 33.368]], "sites_fractional": [["Ga", 0.9819, 0.9799, 0.4338], ["In", 0.2507, 0.2707, 0.4501], ["Ga", 0.9809, 0.4904, 0.443], ["In", 0.255, 0.7731, 0.4483], ["Ga", 0.4791, 0.9737, 0.4503], ["In", 0.7786, 0.2684, 0.4364], ["Ga", 0.4667, 0.4667, 0.4429], ["In", 0.7518, 0.7613, 0.4418], ["As", 0.1053, 0.368, 0.3998], ["As", 0.3826, 0.1276, 0.4065], ["As", 0.1199, 0.872, 0.3944], ["As", 0.3811, 0.6283, 0.4019], ["As", 0.6081, 0.3679, 0.3993], ["As", 0.8867, 0.1253, 0.3923], ["As", 0.5981, 0.866, 0.399], ["As", 0.8891, 0.6338, 0.3985], ["Ga", 0.0029, 0.2501, 0.3509], ["In", 0.2541, 0.0071, 0.3551], ["Ga", 0.003, 0.7516, 0.3518], ["In", 0.2472, 0.4998, 0.3565], ["Ga", 0.4943, 0.2431, 0.3547], ["In", 0.74, 0.9928, 0.3546], ["Ga", 0.4938, 0.7411, 0.3532], ["In", 0.7493, 0.5025, 0.3556], ["As", 0.1151, 0.125, 0.3089], ["As", 0.385, 0.375, 0.3089], ["As", 0.1151, 0.625, 0.3089], ["As", 0.385, 0.875, 0.3089], ["As", 0.6151, 0.125, 0.3089], ["As", 0.885, 0.375, 0.3089], ["As", 0.6151, 0.625, 0.3089], ["As", 0.885, 0.875, 0.3089], ["Ga", 0.0, 0.0, 0.2648], ["In", 0.25, 0.25, 0.2648], ["Ga", 0.0, 0.5, 0.2648], ["In", 0.25, 0.75, 0.2648], ["Ga", 0.5, 0.0, 0.2648], ["In", 0.75, 0.25, 0.2648], ["Ga", 0.5, 0.5, 0.2648], ["In", 0.75, 0.75, 0.2648], ["As", 0.1151, 0.375, 0.2207], ["As", 0.385, 0.125, 0.2207], ["As", 0.1151, 0.875, 0.2207], ["As", 0.385, 0.625, 0.2207], ["As", 0.6151, 0.375, 0.2207], ["As", 0.885, 0.125, 0.2207], ["As", 0.6151, 0.875, 0.2207], ["As", 0.885, 0.625, 0.2207], ["Ga", 0.0, 0.25, 0.1765], ["In", 0.25, 0.0, 0.1765], ["Ga", 0.0, 0.75, 0.1765], ["In", 0.25, 0.5, 0.1765], ["Ga", 0.5, 0.25, 0.1765], ["In", 0.75, 0.0, 0.1765], ["Ga", 0.5, 0.75, 0.1765], ["In", 0.75, 0.5, 0.1765], ["As", 0.1151, 0.125, 0.1324], ["As", 0.385, 0.375, 0.1324], ["As", 0.1151, 0.625, 0.1324], ["As", 0.385, 0.875, 0.1324], ["As", 0.6151, 0.125, 0.1324], ["As", 0.885, 0.375, 0.1324], ["As", 0.6151, 0.625, 0.1324], ["As", 0.885, 0.875, 0.1324], ["Ga", 0.0037, 0.9968, 0.0898], ["In", 0.2521, 0.2469, 0.0857], ["Ga", 0.997, 0.5038, 0.0863], ["In", 0.2486, 0.7481, 0.0884], ["Ga", 0.5036, 0.0014, 0.0874], ["In", 0.7467, 0.2558, 0.0865], ["Ga", 0.5057, 0.4975, 0.0882], ["In", 0.7465, 0.7531, 0.0865], ["As", 0.1179, 0.3827, 0.0415], ["As", 0.3893, 0.1156, 0.0417], ["As", 0.1175, 0.8752, 0.0444], ["As", 0.3868, 0.621, 0.0464], ["As", 0.623, 0.3905, 0.0377], ["As", 0.8882, 0.1211, 0.048], ["As", 0.6156, 0.8825, 0.0397], ["As", 0.8811, 0.6334, 0.0396], ["Ga", 0.0341, 0.2165, 0.0085], ["In", 0.2594, 0.9778, 0.9958], ["Ga", 0.9885, 0.7769, 0.998], ["In", 0.284, 0.4772, 0.9996], ["Ga", 0.4884, 0.2645, 0.0021], ["In", 0.7833, 0.9873, 0.9984], ["Ga", 0.4808, 0.7555, 0.0013], ["In", 0.7248, 0.5534, 0.9891], ["O", 0.1557, 0.8507, 0.645], ["O", 0.5222, 0.1258, 0.7865], ["O", 0.4028, 0.0095, 0.6622], ["O", 0.4354, 0.3022, 0.6961], ["O", 0.614, 0.4302, 0.6001], ["O", 0.1662, 0.3082, 0.5838], ["Y", 0.6451, 0.0262, 0.8187], ["Sc", 0.6666, 0.7666, 0.7415], ["Y", 0.6357, 0.7698, 0.5535], ["O", 0.6753, 0.4674, 0.8556], ["O", 0.9682, 0.1477, 0.5585], ["Sc", 0.5536, 0.3574, 0.5505], ["O", 0.8383, 0.5105, 0.6484], ["O", 0.6814, 0.6751, 0.6067], ["O", 0.389, 0.3924, 0.5626], ["O", 0.0673, 0.7003, 0.9586], ["O", 0.0697, 0.6722, 0.699], ["Y", 0.3681, 0.0948, 0.8204], ["Sc", 0.0301, 0.1439, 0.6892], ["O", 0.209, 0.5146, 0.5505], ["O", 0.7866, 0.1645, 0.7994], ["Sc", 0.7918, 0.4393, 0.5952], ["O", 0.3473, 0.7469, 0.8876], ["O", 0.2061, 0.4542, 0.763], ["O", 0.1292, 0.5278, 0.6374], ["Y", 0.3892, 0.7675, 0.8145], ["O", 0.5656, 0.9296, 0.9247], ["Sc", 0.8679, 0.5542, 0.7779], ["O", 0.2963, 0.5556, 0.9426], ["O", 0.3653, 0.5464, 0.6367], ["Sc", 0.3272, 0.4443, 0.809], ["O", 0.4654, 0.9322, 0.8389], ["O", 0.3073, 0.6766, 0.4994], ["O", 0.3752, 0.4045, 0.8815], ["Y", 0.7533, 0.1851, 0.6644], ["O", 0.4922, 0.6341, 0.5597], ["Y", 0.5344, 0.2804, 0.7518], ["O", 0.2574, 0.0238, 0.5592], ["O", 0.0376, 0.0074, 0.484], ["Sc", 0.9821, 0.5756, 0.9225], ["Sc", 0.1034, 0.0338, 0.7703], ["Sc", 0.0676, 0.8021, 0.5923], ["Sc", 0.1018, 0.0728, 0.532], ["O", 0.1356, 0.1776, 0.7364], ["O", 0.6139, 0.8026, 0.6852], ["O", 0.892, 0.3942, 0.8028], ["O", 0.5931, 0.6767, 0.971], ["Sc", 0.985, 0.3969, 0.8543], ["O", 0.188, 0.2328, 0.509], ["Sc", 0.9099, 0.8951, 0.9016], ["Y", 0.5956, 0.5522, 0.7983], ["Sc", 0.8674, 0.1765, 0.9201], ["O", 0.906, 0.1028, 0.6412], ["O", 0.4943, 0.9037, 0.5611], ["Sc", 0.0965, 0.3853, 0.5331], ["Sc", 0.9909, 0.4809, 0.674], ["O", 0.4946, 0.1962, 0.5478], ["O", 0.4604, 0.45, 0.7661], ["O", 0.9201, 0.826, 0.6289], ["O", 0.245, 0.9839, 0.795], ["Y", 0.8619, 0.9878, 0.5922], ["O", 0.5345, 0.2148, 0.9525], ["O", 0.5873, 0.1241, 0.6312], ["O", 0.3361, 0.1773, 0.6133], ["O", 0.0062, 0.6425, 0.7836], ["O", 0.0078, 0.3163, 0.6641], ["O", 0.7102, 0.6729, 0.4954], ["Sc", 0.3865, 0.2649, 0.9173], ["O", 0.9449, 0.9715, 0.7894], ["Y", 0.3914, 0.9248, 0.9043], ["O", 0.2278, 0.9834, 0.9329], ["O", 0.5952, 0.9975, 0.4851], ["O", 0.6961, 0.3182, 0.7082], ["Sc", 0.1368, 0.6519, 0.521], ["Sc", 0.7301, 0.3069, 0.8386], ["O", 0.6587, 0.1691, 0.8682], ["Sc", 0.8211, 0.2964, 0.7544], ["O", 0.062, 0.506, 0.4892], ["O", 0.6895, 0.0352, 0.7002], ["Y", 0.4122, 0.4926, 0.7024], ["O", 0.7297, 0.0941, 0.5558], ["O", 0.8075, 0.9595, 0.8549], ["O", 0.0627, 0.1679, 0.8113], ["O", 0.856, 0.9015, 0.4587], ["O", 0.2988, 0.6368, 0.7153], ["O", 0.752, 0.0759, 0.9456], ["O", 0.6729, 0.3646, 0.7841], ["O", 0.0204, 0.9779, 0.7142], ["Sc", 0.003, 0.8299, 0.6842], ["O", 0.9914, 0.8129, 0.857], ["Sc", 0.7516, 0.0157, 0.4986], ["Sc", 0.9636, 0.8433, 0.5106], ["Sc", 0.2485, 0.45, 0.6041], ["O", 0.9803, 0.2236, 0.957], ["O", 0.7302, 0.9012, 0.7763], ["Sc", 0.3374, 0.8681, 0.539], ["O", 0.8018, 0.7655, 0.9043], ["O", 0.0391, 0.4235, 0.9143], ["O", 0.719, 0.598, 0.7435], ["O", 0.2216, 0.77, 0.5671], ["O", 0.536, 0.726, 0.7766], ["O", 0.6, 0.6753, 0.8846], ["Sc", 0.1579, 0.2886, 0.781], ["Sc", 0.8289, 0.2421, 0.5441], ["O", 0.9486, 0.3776, 0.5619], ["O", 0.3755, 0.3455, 0.9761], ["O", 0.1436, 0.6162, 0.8904], ["O", 0.1245, 0.1161, 0.6377], ["Sc", 0.2509, 0.0202, 0.6258], ["O", 0.8902, 0.4537, 0.7257], ["Sc", 0.8377, 0.9887, 0.7339], ["O", 0.8029, 0.2794, 0.6065], ["O", 0.0248, 0.9334, 0.5596], ["Sc", 0.5978, 0.0991, 0.9172], ["O", 0.9795, 0.0634, 0.8974], ["O", 0.8788, 0.264, 0.8691], ["Sc", 0.4405, 0.1758, 0.6566], ["O", 0.2192, 0.6924, 0.8029], ["O", 0.6913, 0.9148, 0.6176], ["Sc", 0.5712, 0.0613, 0.5732], ["O", 0.8029, 0.1789, 0.488], ["O", 0.2184, 0.2589, 0.9144], ["Y", 0.2267, 0.6763, 0.659], ["Sc", 0.6484, 0.782, 0.9249], ["Sc", 0.2014, 0.4327, 0.8978], ["O", 0.9032, 0.8827, 0.9691], ["O", 0.7269, 0.3922, 0.5349], ["Sc", 0.2277, 0.7067, 0.9317], ["Sc", 0.5788, 0.9589, 0.665], ["Sc", 0.124, 0.1275, 0.9311], ["O", 0.3189, 0.272, 0.7997], ["O", 0.8379, 0.8258, 0.706], ["O", 0.3597, 0.9019, 0.4769], ["O", 0.3628, 0.8185, 0.9707], ["O", 0.7966, 0.8822, 0.5358], ["O", 0.0956, 0.7703, 0.4801], ["Sc", 0.9195, 0.1015, 0.8323], ["O", 0.153, 0.4089, 0.8399], ["O", 0.7764, 0.6723, 0.8158], ["Sc", 0.7627, 0.605, 0.8742], ["O", 0.4263, 0.581, 0.8307], ["O", 0.3422, 0.4116, 0.4689], ["O", 0.1498, 0.1241, 0.9912], ["Sc", 0.8563, 0.8364, 0.8158], ["O", 0.4196, 0.1141, 0.8895], ["Sc", 0.0771, 0.6756, 0.8383], ["Sc", 0.7125, 0.5046, 0.4911], ["Sc", 0.5396, 0.572, 0.6175], ["Y", 0.4475, 0.5778, 0.8941], ["Sc", 0.3203, 0.2242, 0.5581], ["Sc", 0.0112, 0.2413, 0.6102], ["Sc", 0.3831, 0.5453, 0.5254], ["Sc", 0.1616, 0.6184, 0.7522], ["O", 0.996, 0.7097, 0.5485], ["O", 0.9363, 0.5633, 0.8633], ["O", 0.8113, 0.5482, 0.9355], ["O", 0.5416, 0.4767, 0.4944], ["O", 0.8765, 0.1638, 0.7205], ["O", 0.8371, 0.4296, 0.4572], ["Sc", 0.7276, 0.4864, 0.6964], ["O", 0.5742, 0.5382, 0.6771], ["Sc", 0.7539, 0.7812, 0.6481]]}, "definitions": "The barrier for holes is the channel's valence edge less the insulator's, and that for electrons is the insulator's conduction edge less the channel's. By our own rule, the glass's valence edge passes over one filled level for every 20 anions, which in oxides usually puts it 0.2 to 0.7 eV under the highest, and with nitrogen can put it further. Its conduction edge passes over up to as many empty levels that are spread over fewer than ten atoms.", "run_times": ["r²SCAN and HSE06 on the channel's crystal in our DFT code (8 atoms): 279 s on 16 vCPUs (AMD EPYC).", "melt, quench and vibrations of the glass with PET-MAD, 6 runs (100 atoms): 1,062 to 2,041 s each on 4 vCPUs (AMD EPYC, Intel Xeon).", "r²SCAN relaxation of the glass in our DFT code, 6 runs (100 atoms): 71 to 405 s each on 16 vCPUs (AMD EPYC, Intel Xeon).", "levels of the glass in our DFT code, once with HSE06 and twice with dielectric-dependent PBE0, 6 runs (100 atoms): 217 to 459 s each on 16 vCPUs (AMD EPYC, Intel Xeon).", "melt and quench of the insulator on the channel with PET-MAD, 10 runs (250 atoms): 659 to 1,429 s each on 16 vCPUs (AMD EPYC, Intel Xeon).", "r²SCAN relaxation of the stack in our DFT code, 10 runs (250 atoms): 231 to 443 s each on 16 vCPUs (AMD EPYC, Intel Xeon)."]}